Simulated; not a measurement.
{"formula": "NaLiTl2Te2", "space_group": "Ibam", "property": "Bader charges", "method": {"name": "r²SCAN+rVV10, with Bader's analysis of the density", "program": "our DFT code", "known_error": "In our tests on over 100 crystals, our DFT code's and VASP's mean charges of an element differed by 0.01 e in the median, and by about 0.3 e at most, in perchlorates, where our DFT code's match a calculation with all the electrons."}, "notes": ["A Bader charge is not an oxidation state: in a salt it's usually smaller, and in an alloy it also counts how the atoms share the space.", "Our own script averages the atoms' charges, and gives any maximum of the density on a bond between two like atoms of a non-metal or metalloid to those atoms.", "The values leave out spin–orbit coupling.", "The remaining notes are on the crystal's structure and ground state.", "The gap in r²SCAN+rVV10 is typically 20 to 30% too narrow, by our tests.", "With spin–orbit coupling a gap in r²SCAN+rVV10 is usually too narrow, so it needn't be nearer the real one than the gap without."], "values": {"mean_charges_e": {"Na": 0.82, "Li": 0.88, "Tl": 0.37, "Te": -1.22}, "mean_basin_volumes_Å3": {"Na": 9.6, "Li": 4.1, "Tl": 34.4, "Te": 48.6}}, "structure": {"cell": {"a": 7.018, "b": 14.722, "c": 6.96}, "sites": [["Na", "4a", 0, 0, 0.25], ["Li", "4b", 0.5, 0, 0.25], ["Tl", "8j", 0.2518, 0.3314, 0], ["Te", "8j", 0.224, 0.6121, 0]], "relaxed_in": "r²SCAN+rVV10", "starting_structure": "a calculated one from the Alexandria database"}, "ground_state": {"method": "r²SCAN+rVV10", "program": "our DFT code", "energy_above_hull_meV_per_atom": 51, "magnetic_order": "none"}, "run_times": {"this_property": ["Our DFT code, r²SCAN+rVV10 single point with Bader charges (12 atoms, 120 k-points): 37 s on 4 vCPUs (Intel Xeon)."]}}